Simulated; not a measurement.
{"formula": "Li3CoMnO5", "space_group": "C2/m", "property": "orbital make-up of the electronic states", "method": {"name": "r²SCAN+U (U = 2.3 eV on Co and 1.7 eV on Mn), with Löwdin's projections of the states", "program": "our DFT code", "known_error": "In our tests on eleven compounds of Cr to Ni, VASP's U, which acts on other orbitals than our DFT code's, gave the d states 1 to 9 points more of the valence edge, in one made the lowest empty state another band's, and moved the d states' centre up by up to 0.4 eV and the anion's p down by up to 0.6 in the five where those were compared, while another choice of orbitals often changes a share by 10 to 60% of itself."}, "notes": ["Our DFT code projects the states on free atoms' orbitals, made orthogonal by Löwdin's method, and our own script averages over energy, so counts and shares are approximate.", "A shell's centre is the mean energy of the middle 80% of its filled states, over all its element's atoms, and its marks are the means around their 10% and 90% points. Its count includes its share of the bonds, so a formally empty shell has one too.", "What a shell has below the lowest energy that is counted, as in the 2s bands of N, O and F, is left out, so its count can be short.", "Energies are from the valence-band top, and states are counted down to −12 eV. A shell may have gaps between its marks, so its centre is a mean and needn't be a level. Weight in a distant band can pull a mark far out, and the centre too.", "The U lowers the filled states of the shell that it acts on and raises the empty ones, so these figures depend on its size.", "The shares of the highest filled and the lowest empty state are means over any states that are degenerate with them. Those within 0.3 eV can differ, since a flatter band nearby can outweigh that state.", "The rest of the states lies in shells that aren't named, such as most elements' outer s, or in no orbital, as between the atoms. Most metals' empty p shells aren't projected on, so their neighbours' counts and shares take in part of that weight.", "The remaining notes are on the crystal's structure and ground state.", "In our tests on oxides, the gap in r²SCAN with a U missed measured ones by 0.5 eV on average, and was about as often too wide as too narrow.", "r²SCAN+U can choose the wrong magnetic order, or give one to a crystal that really has none."], "caution": "The crystal's structure or ground state is in some doubt; see the notes after the results.", "values": {"filled_shells": {"Co 3d": {"electrons_per_atom": 7.2, "centre_eV": -2.03, "lower_mark_eV": -5.0, "upper_mark_eV": -0.4}, "Mn 3d": {"electrons_per_atom": 4.8, "centre_eV": -4.06, "lower_mark_eV": -6.1, "upper_mark_eV": -1.4}, "O 2p": {"electrons_per_atom": 5.1, "centre_eV": -3.0, "lower_mark_eV": -5.4, "upper_mark_eV": -0.7}}, "shares_within_0.3_eV_of_the_valence_band_top_percent": {"O 2p": 54, "Co 3d": 41, "Mn 3d": 3, "the rest": 2}, "shares_within_0.3_eV_of_the_conduction_band_bottom_percent": {"Mn 3d": 50, "O 2p": 38, "Co 3d": 5, "the rest": 7}, "shares_of_the_highest_filled_state_percent": {"O 2p": 49, "Co 3d": 46, "Mn 3d": 3, "the rest": 1}, "shares_of_the_lowest_empty_state_percent": {"Mn 3d": 53, "O 2p": 36, "Co 3d": 3, "the rest": 8}}, "structure": {"cell": {"a": 4.886, "b": 14.112, "c": 4.975, "beta": 108.9}, "sites": [["Li", "2a", 0, 0, 0], ["Li", "2d", 0, 0.5, 0.5], ["Li", "4g", 0, 0.199, 0], ["Li", "4g", 0, 0.4031, 0], ["Co", "4h", 0, 0.3006, 0.5], ["Mn", "4h", 0, 0.0996, 0.5], ["O", "4i", 0.2192, 0, 0.7283], ["O", "8j", 0.2415, 0.1988, 0.7188], ["O", "8j", 0.2475, 0.1065, 0.2759]], "relaxed_in": "r²SCAN+U (U = 2.3 eV on Co and 1.7 eV on Mn)", "starting_structure": "a calculated one from the Materials Project"}, "ground_state": {"method": "r²SCAN+U", "program": "our DFT code", "energy_above_hull_meV_per_atom": 18, "magnetic_order": "antiferromagnetic", "kind_of_order_is_decided_in_this_method": false}, "notes_on_the_results": {"notes": ["The remaining notes are on the crystal's structure and ground state.", "The magnetic order is undecided, since the lowest states are too close to rank with confidence.", "The gap depends on the order: in r²SCAN+U and on the same k-points, another state, with a net moment of 3.0 μB per formula unit, has a gap that is 0.25 eV narrower."]}, "run_times": {"this_property": ["Our DFT code, r²SCAN+U single point with density of states (40 atoms, 108 k-points, 864-point k-mesh for the density of states, spin-polarised): 4.0 min on 16 vCPUs (Intel Xeon)."]}}